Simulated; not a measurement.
{"formula": "TlLaGeSe4", "space_group": "Pbca", "property": "point defect", "of": {"defect": "Tl vacancy"}, "method": {"name": "DD-RSH-CAM supercell at one k-point, with the atoms held where r²SCAN+rVV10 left them after a search in PBEsol, and corrected for its size", "program": "VASP 6.6.1, with our DFT code for the band gap and the permittivities, and pydefect 0.10.1 for the correction"}, "notes": ["A shallow level's depth isn't the hybrid's own, since the model takes its mass and permittivity from the study in r²SCAN.", "The remaining notes are on the crystal's structure and ground state.", "The gap in r²SCAN+rVV10 is typically 20 to 30% too narrow, by our tests.", "With spin–orbit coupling a gap in r²SCAN+rVV10 is usually too narrow, so it needn't be nearer the real one than the gap without."], "caution": "The crystal's structure or ground state is in some doubt; see the notes after the results.", "values": {"host_band_gap_eV": 2.21, "stable_charges": [0, -1], "further_charges_may_be_stable": true, "transition_levels": [{"charges": "0/-1", "above_valence_band_eV": 0.06, "below_conduction_band_eV": 2.16, "kind": "shallow acceptor"}]}, "structure": {"cell": {"a": 7.132, "b": 19.116, "c": 11.54}, "sites": [["Tl", "8c", 0.1695, 0.1969, 0.2476], ["La", "8c", 0.2277, 0.0664, 0.8935], ["Ge", "8c", 0.2158, 0.1134, 0.5564], ["Se", "8c", 0.0331, 0.685, 0.0015], ["Se", "8c", 0.0726, 0.5844, 0.4069], ["Se", "8c", 0.0932, 0.6605, 0.7031], ["Se", "8c", 0.1232, 0.0047, 0.6411]], "relaxed_in": "r²SCAN+rVV10", "starting_structure": "a measured one from the Crystallography Open Database"}, "ground_state": {"method": "r²SCAN+rVV10", "program": "our DFT code", "energy_above_hull_meV_per_atom": 0, "magnetic_order": "none"}, "notes_on_the_results": {"notes": ["Charges from +1 to −1 were calculated, in a supercell of 112 atoms whose images lie 13.6 Å apart. There, at one mean-value k-point, away from Γ, VASP relaxed six defect structures with PBEsol, and then, with r²SCAN+rVV10, the best at each charge that the defect held. A relaxation stops, often at its first step in the second functional, once it is predicted to gain under 4 meV more in the first or 8 meV in the second, and that gain is counted. One that runs out of steps may have up to 50 meV left. The size correction (after Kumagai and Oba) uses a static permittivity taken as 14.4 to 19.1 by axis. In our DFT code's perturbation theory with r²SCAN a polar vibration is too near zero in frequency to fix the permittivity, and that vibration is taken as real and very soft.", "VASP then ran DD-RSH-CAM on two of the defect's structures and on the perfect cell, with the atoms held. Those are the states that were stable in r²SCAN or might become so, and the hybrid hasn't tested any other charge. The valence-band top is the perfect cell's highest level, moved by r²SCAN's step from its k-point to the true top, and the gap of 2.2 eV is DD-RSH-CAM's by our DFT code. These values leave out spin–orbit coupling, which narrows the ground state's gap by 0.13 eV. DD-RSH-CAM's share of exact exchange falls from 100% at short range to 13% at long range, which is the inverse of the crystal's electronic permittivity, and is half way between at 0.4 Å.", "As the Fermi level rises through the gap, the defect's charge goes from 0 to −1. (0/−1) is shallow: no deeper state of its hole was found, and a hydrogen-like model with a calculated band mass of 1.2 free-electron masses binds it by roughly 0.058 eV. No positive state was found to be stable in the gap (but no starting structure put a second hole into the first one's distortion).", "Counting from the valence-band top, the study from r²SCAN+rVV10's energies, in HSE06's gap of 2.0 eV, has (0/−1) at 0.10 eV. That puts (0/−1) 1.89 eV below HSE06's conduction-band bottom. That study's energy at a charge of 0 isn't plain r²SCAN's, whose self-interaction tends to spread a carrier. The trapped hole's energy is taken from its orbital, as calculated in the same structure without that carrier.", "At a charge of −1, its 7 nearest Se (at first 3.24 to 3.93 Å away) move by under 0.05 Å on average, its 2 nearest Tl (at first 3.57 Å away) move about 0.25 Å inwards, and its nearest Ge (at first 3.92 Å away) moves about 0.05 Å inwards.", "The remaining notes are on the crystal's structure and ground state.", "The ground state's band edges weren't searched for again with spin–orbit coupling, so its gap with that may be too wide."], "on_the_method": {"known_error": "This sort of defect wasn't checked systematically, but donors' levels deeper than 0.1 eV were 0.4 eV from measured ones on average, and anion vacancies' 0.2 eV."}}, "run_times": {"this_property": ["Our DFT code, r²SCAN DFPT permittivity and Born charges with their ground state (56 atoms, 12 k-points, further k-points of its own for the field's response): 8.0 min on 16 vCPUs (Intel Xeon).", "Our DFT code, RPA@r²SCAN dielectric matrix at one q-point with its ground state (56 atoms, 2 k-points, 6,563 empty bands, 100 eV screening cutoff): 70 min on 32 vCPUs (Intel Xeon).", "Our DFT code, DD-RSH-CAM single point (56 atoms, 4 k-points): 14 min on 32 vCPUs (Intel Xeon).", "Our DFT code, DD-RSH-CAM's screened stand-in single point with band energies (56 atoms, 4 k-points, bands at 3 k-points): 22 min on 32 vCPUs (Intel Xeon).", "Our DFT code, r²SCAN single point (56 atoms, 6 k-points): 1.7 min on 4 vCPUs (Intel Xeon).", "Our DFT code, r²SCAN single point (56 atoms, 30 k-points): 59 s on 16 vCPUs (Intel Xeon).", "Our DFT code, r²SCAN single point with band energies, 5 runs (56 atoms): from 33 s (6 k-points, bands at 23 k-points) to 1.8 min (6 k-points, bands at 42 k-points) on 16 vCPUs, summing to 4.8 min.", "Our DFT code, HSE06 single point with band energies (56 atoms, 4 k-points, bands at 3 k-points): 17 min on 32 vCPUs (Intel Xeon).", "Our DFT code, r²SCAN DFPT Γ-point phonons, permittivity and Born charges with their ground state (56 atoms, 12 k-points, further k-points of its own for the field's response): 16 min on 16 vCPUs (Intel Xeon).", "pydefect, finite-size charge corrections, 15 runs: 2 to 8 s each on 4 vCPUs, summing to 53 s.", "Its runs, timed or not, include those on the perfect crystal, and the semilocal search for the defect's structures."]}}